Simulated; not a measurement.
{"property": "XPS core-level shifts at a defect", "host": "hafnon, HfSiO₄", "formula": "HfSiO4", "space_group": "I4_1/amd", "defect": "Y on a site of Hf next to a vacancy of O", "symbol": "Y_Hf–v_O(+1)", "charge": 1, "series": ["Core-level shifts of Y in hafnon, HfSiO₄", "Core-level shifts of the host's atoms around a guest on a site of Hf next to a vacancy of O in hafnon, HfSiO₄"], "method": "Every value is calculated by DFT, and not measured, in the plane-wave PAW program VASP 6.6.1. The cell has 180 sites, on a lattice from r²SCAN in our DFT code, with one mean-value k-point, a cutoff of 410 eV and the PAW files Hf_sv_GW, O, Si_GW and Y_sv. The start is the lowest state of this charge in an earlier search of many sites, shapes and spins, in r²SCAN and HSE06. Its relaxation is in the meta-GGA r²SCAN, as a closed shell. That state's bonds, charges and core levels are used to choose at most three atoms, within 5.5 Å of the defect. On that structure, r²SCAN, the screened hybrid HSE06 and the GGA PBEsol give each one's binding energy as the difference of two total energies (ΔSCF), without and with a whole core hole. Its electron leaves the cell, the valence electrons relax, and the atoms and the other core electrons are held. The hole has no spin, and there is no spin–orbit coupling. Such an energy holds a constant of the PAW file, so only its shift is given, from a reference in the same supercell. Our own code aligns each cell with the perfect one by its far atoms' core levels, and takes out the potential of a charged defect's images, as Kumagai and Oba's point charges (Phys. Rev. B 89, 195205) in the crystal's calculated static permittivity. Bader charges are from critic2, with the smooth valence density summed in the whole density's basins, so they can differ from all-electron ones. The warm-ups start from neutral atoms' density, which in a charged cell draws a harmless warning from VASP's mixer (BRMIX).", "definitions": "A positive shift is to a higher binding energy. It's that between two peaks of one sample, with one Fermi level, in the limit of few defects. A defect that moves the Fermi level also moves all the peaks together, which isn't counted. A charged defect's own potential is counted, with no screening by free carriers or by a nearby defect of the other sign. The initial-state part is from the Kohn–Sham core level in the ground state, and the screening part is the rest, which is negative where the electrons screen the hole better than at the reference. The final state is the one that an SCF with a closed shell reached, and there are no satellites, widths or intensities. Few atoms lie beside a dilute defect, so a shift doesn't show that its peak could be seen. A small v is a vacancy.", "lab_check": "This method missed its lab check, whose mark was a mean miss of 25%. On 36 shifts of a host's atom with one or two known bonds changed, r²SCAN's mean miss was 0.63 eV, or 56% of the measured shifts' mean size (59% in HSE06 and 52% in PBEsol). Of the 34 that were measured at 0.3 eV or more, it gave 33 the right sign and 1 almost no shift, but it gave the smaller shift of Si–H in silicon the wrong sign. All are lines of O, C, Si, Ge or As, so no metal's line was checked, and none was measured at a lone defect in a bulk crystal. They are of the same bond at a surface, at an interface or in a film, where its strain, screening and charge differ. Our shift was too large in 13 of the 14 where our defect was charged (mostly O–H), and too small in 15 of the 22 where it was neutral. On 6 shifts between two forms of a guest, mostly in heavily doped or implanted samples, r²SCAN's mean miss was 2.55 eV (89%), with every sign right. Most of that miss is from two shifts in SiO₂ between forms of opposite charge, which it made about 2.5 times too large.", "known_error": "In our tests in r²SCAN, a cell about twice as large moved 35 shifts at 16 charged defects by a mean 0.02 eV (1.5% of their mean size) and at most 0.08, and 12 shifts at 6 neutral ones by a mean 0.04 eV (6%) and at most 0.15, at a deep defect in silicon. A cutoff of 600 eV with harder PAW files for the light elements moved 20 shifts by a mean 0.01 eV (0.7%). Like atoms' core levels in the perfect cells differ by up to 0.04 eV, and mostly by under 0.01, so a shift of under 0.1 eV means little. Searching 61 defects again, with three times the random moves, found a lower state at 7 of their 183 stable charges (4%).", "notes": ["In our tests on a few gas molecules, this PAW file for Hf, with its frozen core, made Hf 4f shifts from the HfO₂ molecule's line about 0.3 eV (19%) larger than all-electron ΔSCF's in PySCF."], "lines": [{"line": "Y 3d", "atom": "Y1", "which": "the defect's own Y", "neighbours_in_r²SCAN": "7 O at 2.15 to 2.37 Å", "Bader_charge_in_r²SCAN_e": 2.28, "against": "the line of Y_Hf(-1) in the same crystal", "shift_eV": {"r²SCAN": 1.04, "HSE06": 1.06, "PBEsol": 1.01}, "agreement_between_methods": "The three methods agree on the sign. They span 0.05 eV, or 5% of their mean size.", "parts_in_r²SCAN_eV": {"initial_state": 1.08, "screening": -0.04}, "alignment_and_images_included_in_r²SCAN_eV": 0.48, "reference_sites_in_r²SCAN": [{"neighbours": "8 O at 2.22 to 2.38 Å", "Bader_charge_e": 2.29}]}, {"line": "O 1s", "atom": "O18", "which": "the O whose bonds the defect changes most, or one of several such, which is on or near a site of its own, 4.2 Å from the nearest part of the defect", "neighbours_in_r²SCAN": "2 Si at 1.65 to 1.76 Å and 1 Hf at 2.29 Å", "Bader_charge_in_r²SCAN_e": -1.61, "against": "the line of O in the perfect crystal", "shift_eV": {"r²SCAN": 1.6, "HSE06": 1.61, "PBEsol": 1.49}, "agreement_between_methods": "The three methods agree on the sign. They span 0.12 eV, or 8% of their mean size.", "parts_in_r²SCAN_eV": {"initial_state": 1.41, "screening": 0.19}, "alignment_and_images_included_in_r²SCAN_eV": 0.14, "reference_sites_in_r²SCAN": [{"neighbours": "1 Si at 1.62 Å and 2 Hf at 2.12 to 2.26 Å", "Bader_charge_e": -1.48}]}, {"line": "Hf 4f", "atom": "Hf9", "which": "the Hf whose bonds the defect changes most, or one of several such, which is on or near a site of its own, 2.4 Å from the nearest part of the defect", "neighbours_in_r²SCAN": "7 O at 2.05 to 2.38 Å", "Bader_charge_in_r²SCAN_e": 2.72, "against": "the line of Hf in the perfect crystal", "shift_eV": {"r²SCAN": 0.52, "HSE06": 0.55, "PBEsol": 0.51}, "agreement_between_methods": "The three methods agree on the sign. They span 0.04 eV, or 8% of their mean size.", "parts_in_r²SCAN_eV": {"initial_state": 0.48, "screening": 0.04}, "alignment_and_images_included_in_r²SCAN_eV": 0.16, "reference_sites_in_r²SCAN": [{"neighbours": "8 O at 2.12 to 2.26 Å", "Bader_charge_e": 2.74}]}], "structure_in_r²SCAN": {"shape": "One Y lies on an 8-fold site of Hf, with 7 O at 2.15 to 2.37 Å. A 3-fold site of O is empty, 2.20 Å from the Y. Of the host's other atoms, these have drawn together: Si–O from 3.30 to 1.76 Å. Of the host's other atoms, these have drawn apart: O–Hf from 2.26 to 3.16 Å.", "largest_force_eV_per_Å": 0.02, "triplet_above_the_closed_shell_at_this_structure_and_k_point_eV": 5.12, "nearest_and_most_shifted_atoms": {"columns": "atom, x, y and z (Å from the defect's middle), Bader charge (e), and initial-state shift (eV; Hf 4f, O 1s, Si 2p and Y 3d) from its own site in the perfect crystal, or for one of the defect's own atoms from its reference", "rows": ["Y1 0.001 1.085 0.191 +2.28 +1.08", "O2 0.006 3.201 -0.165 -1.49 -0.09", "O3 2.170 0.966 0.606 -1.51 -0.24", "O4 -2.170 0.930 0.599 -1.51 -0.20", "O5 1.253 0.966 -1.775 -1.51 -0.04", "O6 -0.022 2.242 2.219 -1.50 -0.08", "O7 -1.251 0.957 -1.777 -1.50 -0.04", "O8 -0.004 -0.306 2.115 -1.51 +0.25", "Hf9 0.001 -2.392 1.840 +2.72 +0.48", "O10 -0.003 -3.522 -0.257 -1.52 +0.84", "Si11 -0.004 -2.991 -1.766 +3.16 +0.76", "O12 1.239 -2.131 -2.306 -1.48 +0.21", "O13 -1.245 -2.130 -2.307 -1.48 +0.20", "O14 1.993 -2.238 1.252 -1.48 +0.41", "O15 -1.997 -2.250 1.255 -1.48 +0.43", "Si16 0.002 1.016 -2.792 +3.19 +0.10", "O17 -0.002 -4.420 2.145 -1.47 +0.53", "O18 -0.002 -4.094 -3.133 -1.61 +1.41", "O19 1.215 -2.340 3.650 -1.47 +0.45", "Hf20 -0.001 -2.134 -4.325 +2.70 +0.45", "Si21 -0.002 -5.677 -2.651 +3.19 +0.60"]}, "references": {"Y_Hf(-1)": "One Y lies on an 8-fold site of Hf, with 8 O at 2.22 to 2.38 Å."}, "primitive_cell_Å": ["3.2906 3.2906 2.9854", "-3.2906 -3.2906 2.9854", "3.2906 -3.2906 -2.9854"], "supercell_matrix": [[3, 1, 1], [-1, 0, 2], [-2, -3, -2]], "nearest_image_Å": 13.7}, "run_times": ["r²SCAN relaxation in VASP, with core levels and a triplet's single point, 2 runs (179 to 180 atoms): 1,437 to 1,445 s each on 16 vCPUs (AMD EPYC).", "r²SCAN relaxation of the perfect cell in VASP, with core levels (180 atoms): 632 s on 16 vCPUs (AMD EPYC).", "r²SCAN single point in VASP, and its Bader charges in critic2, 3 runs (179 to 180 atoms): 370 to 406 s each on 16 vCPUs (AMD EPYC, Intel Xeon).", "r²SCAN single points without a core hole and with each, in VASP, from a semilocal warm-up, 4 runs (179 to 180 atoms): 908 to 1,802 s each on 16 vCPUs (AMD EPYC, Intel Xeon).", "HSE06 single point without a core hole, in VASP, from a semilocal warm-up, 3 runs (179 to 180 atoms): 1,936 to 2,858 s each on 16 vCPUs (AMD EPYC, Intel Xeon).", "HSE06 single point with a core hole, in VASP, from a semilocal warm-up, 6 runs (179 to 180 atoms): 1,909 to 2,430 s each on 16 vCPUs (AMD EPYC).", "PBEsol single points without a core hole and with each, in VASP, from a semilocal warm-up, 4 runs (179 to 180 atoms): 298 to 1,024 s each on 16 vCPUs (AMD EPYC).", "PBEsol single point without a core hole, in VASP, from a semilocal warm-up (180 atoms): 259 s on 16 vCPUs (AMD EPYC)."]}